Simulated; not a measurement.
{"formula": "LaTiAs", "space_group": "P4/nmm", "property": "Bader charges", "method": {"name": "r²SCAN, with Bader's analysis of the density", "program": "our DFT code", "known_error": "In our tests on over 100 crystals, our DFT code's and VASP's mean charges of an element differed by 0.01 e in the median, and by about 0.3 e at most, in perchlorates, where our DFT code's match a calculation with all the electrons."}, "notes": ["A Bader charge is not an oxidation state: in a salt it's usually smaller, and in an alloy it also counts how the atoms share the space.", "Our own script averages the atoms' charges, and gives any maximum of the density on a bond between two like atoms of a non-metal or metalloid to those atoms.", "Electrons between the atoms, as in an electride, count as an atom's unless the density has a maximum there.", "The remaining notes are on the crystal's structure and ground state.", "r²SCAN can give a metal moments that are too large, or that the real one lacks, and can choose the wrong order."], "structure": {"origin_choice": 2, "cell": {"a": 4.062, "c": 8.369}, "sites": [["La", "2c", 0.25, 0.25, 0.349], ["Ti", "2a", 0.75, 0.25, 0], ["As", "2c", 0.25, 0.25, 0.788]], "relaxed_in": "r²SCAN", "starting_structure": "a calculated one from the Alexandria database"}, "values": {"mean_charges_e": {"La": 1.07, "Ti": 0.84, "As": -1.88}, "mean_basin_volumes_Å3": {"La": 26.5, "Ti": 14.1, "As": 28.1}, "electrons_outside_the_atoms_per_formula_unit": 0.03}, "ground_state": {"method": "r²SCAN", "program": "our DFT code", "energy_above_hull_meV_per_atom": 140, "magnetic_order": "antiferromagnetic"}, "notes_on_the_results": {"notes": ["The density has maxima away from the nuclei, whose 0.03 electrons per formula unit belong to no atom."]}, "run_times": {"this_property": ["Our DFT code, r²SCAN single point with Bader charges, 2 runs (6 atoms, 576 k-points, spin-polarised): 3.4 to 4.2 min each on 4 vCPUs (Intel Xeon)."]}}